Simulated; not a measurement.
{"formula": "GeSiS4", "space_group": "I-4", "property": "point defect", "of": {"defect": "S on Si's site"}, "method": {"name": "HSE06 supercell at one k-point, with the atoms held where r²SCAN left them after a search in PBEsol, and corrected for its size", "program": "VASP 6.6.1, with our DFT code for the band gap and the permittivities, and pydefect 0.10.1 for the correction", "known_error": "This sort of defect wasn't checked systematically, but donors' levels deeper than 0.1 eV were 0.3 eV from measured ones on average, and anion vacancies' 0.5 eV."}, "notes": ["Charges from +2 to −2 were calculated, in a supercell of 48 atoms whose images lie 11.2 Å apart. There, at one mean-value k-point, away from Γ, VASP relaxed 15 defect structures with PBEsol, and then, with r²SCAN, the best at each charge that the defect held. A relaxation stops, often at its first step in the second functional, once it is predicted to gain under 4 meV more in the first or 8 meV in the second, and that gain is counted. One that runs out of steps may have up to 50 meV left. The size correction (after Kumagai and Oba) uses a static permittivity of 7.2 to 8.6 by axis.", "Only the nearest neighbours are listed, so longer bonds may be left out.", "The remaining notes are on the crystal's structure and ground state.", "The gap in r²SCAN is typically 20 to 30% too narrow, by our tests."], "caution": "Some of these results are doubtful; see the notes after them.", "structure": {"cell": {"a": 5.616, "c": 8.853}, "sites": [["Ge", "2a", 0, 0, 0], ["Si", "2c", 0, 0.5, 0.25], ["S", "8g", 0.223, 0.2591, 0.1288]], "relaxed_in": "r²SCAN", "starting_structure": "a calculated one from the Alexandria database"}, "values": {"host_band_gap_eV": 3.58, "stable_charges": [2, 1, 0, -1, -2], "transition_levels": [{"charges": "+2/+1", "above_valence_band_eV": 0.74, "below_conduction_band_eV": 2.84}, {"charges": "+1/0", "above_valence_band_eV": 1.32, "below_conduction_band_eV": 2.26}, {"charges": "0/-1", "above_valence_band_eV": 2.39, "below_conduction_band_eV": 1.19}, {"charges": "-1/-2", "above_valence_band_eV": 2.39, "below_conduction_band_eV": 1.19}]}, "ground_state": {"method": "r²SCAN", "program": "our DFT code", "energy_above_hull_meV_per_atom": 9, "magnetic_order": "none"}, "notes_on_the_results": {"notes": ["VASP then ran HSE06 on five of the defect's structures and on the perfect cell, with the atoms held. Those are the states that were stable in r²SCAN or might become so, and the hybrid hasn't tested any other charge. The valence-band top is the perfect cell's highest level, moved by r²SCAN's step from its k-point to the true top, and the gap of 3.6 eV is HSE06's by our DFT code.", "As the Fermi level rises through the gap, the defect's charge goes from +2 to +1, then 0, then −1, then −2. (+2/+1) lies 0.74 eV above the valence-band top and 2.84 eV below the conduction-band bottom. (+1/0) lies 1.32 eV above the valence-band top and 2.26 eV below the conduction-band bottom. (0/−1) lies 2.39 eV above the valence-band top and 1.19 eV below the conduction-band bottom. (−1/−2) lies 2.39 eV above the valence-band top and 1.19 eV below the conduction-band bottom.", "Counting from the valence-band top, the study from r²SCAN's energies, in the same gap, has (+2/+1) at 0.65 eV; (+1/0) at 1.24 eV; (0/−1) at 2.44 eV; (−1/−2) at 2.47 eV.", "At a charge of +2, it has 4 S at 2.05 Å, where Si had 4 S at 2.13 Å. At a charge of +1, with one unpaired electron and 63% of the atoms' spin on one S, it has 3 S at 2.06 to 2.10 Å, where Si had 4 S at 2.13 Å (of which 1 S is now 2.58 Å away). At a charge of 0, it has 4 S at 2.09 to 2.49 Å, where Si had 4 S at 2.13 Å, and lies 0.3 Å off the site. At a charge of −1, with one unpaired electron and 61% of the atoms' spin on two S, it has 2 S at 2.03 to 2.06 Å, where Si had 4 S at 2.13 Å (of which 2 S are now 2.66 to 3.25 Å away), and lies 1.2 Å off the site, and one S atom has moved 1.1 Å towards the defect's site. At a charge of −2, it has 2 S at 2.01 to 2.07 Å, where Si had 4 S at 2.13 Å (of which 2 S are now 2.78 to 3.28 Å away), and lies 1.3 Å off the site, and one S atom has moved 1.2 Å towards the defect's site.", "The charge −1 is stable by only 0.01 eV, which is within this method's error, so it may not be stable at all. HSE06 often makes so wide a gap too narrow, by a few tenths of an eV or, in the widest, by over 2 eV, so levels may lie further from one edge or both than is given, and one just inside the true gap may be missed."]}, "run_times": {"this_property": ["Our DFT code, r²SCAN single point (6 atoms, 4×4×4 k-mesh): 13 s on 4 vCPUs (AMD EPYC 7571).", "Our DFT code, HSE06 single point with band energies (6 atoms, 4×4×4 k-mesh, bands at 2 k-points): 17 s on 16 vCPUs (AMD EPYC).", "Our DFT code, r²SCAN single point with band energies (6 atoms, 5×5×5 k-mesh, bands at 4 k-points): 7 s on 4 vCPUs (AMD EPYC).", "Our DFT code, r²SCAN DFPT Γ-point phonons, permittivity and Born charges with their ground state (6 atoms, 4×4×4 k-mesh, further k-points of its own for the field's response): 29 s on 4 vCPUs (Intel Xeon Platinum 8488C).", "pydefect, finite-size charge corrections, 19 runs: 2 to 3 s each on 4 vCPUs, summing to 39 s.", "Its runs, timed or not, include those on the perfect crystal, and the semilocal search for the defect's structures."]}}